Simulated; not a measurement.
{"formula": "BaSrPd", "space_group": "P3m1", "property": "one free layer's structure and bands, and the energy to peel it off the crystal", "method": {"name": "r²SCAN+rVV10", "program": "dft", "known_error": "In our tests its exfoliation energies lay within the wide scatter of measurements for three crystals and 35% under the one measurement for a fourth, and of gapless layers only graphene has been compared, whose work function it put 0.3 eV too low."}, "notes": ["Energies are for each Å² that the layer has in the crystal.", "The layer is polar, so its work functions are for its lower face and then its upper one, by the heights in its structure.", "The layer's values leave out spin–orbit coupling.", "The layer was relaxed with about 14 Å of vacuum between its images, keeping its symmetry, and wasn't tested for distortions or unstable vibrations. Its cell is converged to about 0.3% by its stress, with any steps made between relaxations in fixed cells.", "The space group and the ground state are the bulk crystal's, as are the sizes of the errors in the later notes, though their warnings about the method hold for the layer too."], "caution": "Some of these results are doubtful; see the notes after them.", "structure": {"free_layer": {"layer_group_in_its_standard_setting": "p3m1", "cell": {"a": 4.518, "b": 4.518, "gamma": 120.0}, "columns": ["element", "x", "y", "height_Å"], "atoms": [["Ba", 0.0, 0.0, -1.612], ["Sr", 0.6667, 0.3333, 1.612], ["Pd", 0.3333, 0.6667, 0.059]], "relaxed_in": "r²SCAN+rVV10"}, "bulk_crystal": {"cell": {"a": 4.452, "c": 7.33}, "sites": [["Ba", "1a", 0, 0, 0], ["Sr", "1b", "1/3", "2/3", 0.463], ["Pd", "1c", "2/3", "1/3", 0.2378]], "relaxed_in": "r²SCAN+rVV10", "starting_structure": "a calculated one from the Alexandria database"}}, "values": {"exfoliation_energy_meV_per_Å2": 37.2, "exfoliation_energy_meV_per_atom": 213, "exfoliation_energy_from_a_better_stacking_meV_per_Å2": 38.1, "layer_band_gap_eV": 0.0, "layer_states_at_fermi_level_per_eV_per_atom": 0.95, "layer_work_function_eV": [2.21, 2.4], "layer_step_in_vacuum_level_eV": 0.19, "layer_magnetic_order": "none", "layer_thickness_between_outermost_nuclei_Å": 3.22, "layer_strain_when_freed_percent": 1.5, "layer_spacing_in_the_crystal_Å": 7.33, "shortest_contact_between_layers_Å": 4.7}, "ground_state": {"method": "r²SCAN+rVV10", "program": "dft", "energy_above_hull_meV_per_atom": 39, "magnetic_order": "none"}, "notes_on_the_results": {"notes": ["Those differ slightly, which adds to the error of any difference between the runs, and can by itself fail a check.", "By an estimate from runs of rigid layers, the crystal would gain 1.0 meV/Å² by sliding its layers to another stacking.", "The shortest contact between the crystal's layers is Ba–Sr, which may be partly a chemical bond, unlike those in the van der Waals crystals of our tests."]}, "run_times": {"this_property": ["r²SCAN+rVV10 single point, 4 runs (3 atoms, 1,521 k-points): 19 to 46 s each on 4 vCPUs (AMD EPYC), summing to 2.1 min.", "r²SCAN+rVV10 single point (3 atoms, 1,521 k-points): 28 s on 16 vCPUs (AMD EPYC).", "r²SCAN+rVV10 single point, 4 runs (3 atoms, cell with vacuum): from 19 s (144 k-points) to 2.4 min (169 k-points, spin-polarised) on 4 vCPUs (AMD EPYC), summing to 4.5 min.", "r²SCAN+rVV10 relaxation in a fixed cell, 3 runs (3 atoms, 169 k-points, spin-polarised, cell with vacuum): from 90 s to 1.8 min (both of those: 4 steps) on 16 vCPUs (AMD EPYC), summing to 4.8 min.", "r²SCAN+rVV10 relaxation in a fixed cell (3 atoms, 169 k-points, cell with vacuum, 4 steps): 53 s on 4 vCPUs (AMD EPYC).", "r²SCAN+rVV10 single point with band energies (3 atoms, 144 k-points, bands at 111 k-points, cell with vacuum): 32 s on 4 vCPUs (AMD EPYC).", "Together these used 2.0 vCPU-hours."]}}